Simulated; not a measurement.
{"formula": "ZnInVF6", "space_group": "C2", "property": "surface energy and band edges", "of": {"face": "(1 0 -1)", "termination": "F, with ZnInVF4 at 0.26 Å beneath it as cut"}, "method": {"name": "r²SCAN+U (U = 1 eV on V) on a slab, with HSE06 for the band edges that are marked so", "program": "dft", "known_error": "Magnets with a gap are untested, and on ten faces of other crystals ionisation energies were on average 0.8 eV too low in r²SCAN and 0.4 eV off in HSE06, and up to 1.7 and 1.1 too low. No slab in those tests had a U."}, "notes": ["The slab was started in the crystal's magnetic order, and no other was tried at the face.", "The band edges are the crystal's own, and leave out the face's states in the gap.", "The moments are sizes, for each element's outermost atoms, however deep those lie. Each is within a sphere whose radius is about 0.4 of its atom's shortest bond, so a change in that bond at the face changes the value by that alone.", "The cut breaks 5.5 In–F (2.69 to 2.82 Å), 2.7 V–F (1.98 Å) and 2.7 Zn–F (2.06 Å) bonds per nm², for the two new faces together.", "The slab is bare and stoichiometric. A learned potential (PET-OMat) chose its cut and starting positions, from which r²SCAN+U relaxed it, with its middle held. A reconstruction may have been missed.", "The remaining notes are on the crystal's structure and ground state.", "In our tests on five chlorides and bromides, the gap in r²SCAN with a U was up to 1.5 eV too narrow. We have tested no fluoride, whose gap may be several eV too narrow.", "r²SCAN+U can choose the wrong magnetic order, or give one to a crystal that really has none.", "With a U, an order of the d orbitals can distort a crystal far more than it really does."], "caution": "Some of these results are doubtful; see the notes after them.", "structure": {"cell": {"a": 5.393, "b": 9.181, "c": 5.9, "beta": 90.64}, "sites": [["Zn", "2a", 0, 0, 0], ["In", "2b", 0, 0.6768, 0.5], ["V", "2a", 0, 0.3373, 0], ["F", "4c", 0.1194, 0.1741, 0.1834], ["F", "4c", 0.182, 0.4732, 0.1853], ["F", "4c", 0.1958, 0.8531, 0.184]], "relaxed_in": "r²SCAN+U (U = 1 eV on V)", "starting_structure": "a calculated one from the Alexandria database", "slab": {"atoms": 81, "thickness_A": 18.0, "surface_cell": {"a": 7.95, "b": 9.18, "gamma": 90.0}}}, "values": {"surface_energy_J_per_m2": 0.33, "ionisation_energy_eV": 6.21, "electron_affinity_eV": 4.55, "ionisation_energy_hse06_eV": 6.91, "electron_affinity_hse06_eV": 3.69, "gap_at_face_eV": 1.45, "filled_surface_states_above_valence_top_eV": 0.2, "tensile_surface_stress_averaged_over_directions_N_per_m": 0.0, "outer_atoms_move_out_from_slab_middle_A": {"F": 0.18}, "moment_within_spheres_of_topmost_atoms_μB": {"V": 1.44}, "their_moment_within_spheres_in_the_crystal_μB": {"V": 1.54}}, "ground_state": {"method": "r²SCAN+U", "program": "dft", "energy_above_hull_meV_per_atom": 49, "magnetic_order": "ferromagnetic", "kind_of_order_is_decided_in_this_method": false}, "notes_on_the_results": {"notes": ["In HSE06 the crystal and the slab may have their open shells in different states, so its band edges are less sure.", "In the slab's middle, the orbitals that have a U started from the crystal's own filling. Near its faces they went on from a thinner slab's, which had started from that too. The free atoms were slightly shaken. Some or all of the outer V ions ended in another filling than the crystal's. The outer ions' other fillings weren't searched, and one may lie lower.", "Another cut of this face, which the learned potential puts about as low or lower, wasn't calculated to the end or failed a check.", "The remaining notes are on the crystal's structure and ground state.", "The crystal's relaxation began in space group P312 with 9 atoms in the primitive cell, and didn't keep that symmetry.", "The magnetic order is undecided, since the lowest states are too close to rank with confidence.", "The gap depends on the order: in r²SCAN+U and on the same k-points, another state, with opposed spins and no net moment, has a gap that is 0.13 eV wider."]}, "run_times": {"this_property": ["The learned potential PET-OMat, first guess at the structure, which DFT may not use (9 atoms): 13 s on 4 vCPUs (AMD EPYC).", "The learned potential PET-OMat, screening and relaxations of candidate slabs, 4 runs (at most 96 atoms): from 62 s (1 face) to 5.6 min (14 faces) on 16 vCPUs, summing to 10 min.", "r²SCAN+U relaxation in a fixed cell, 11 runs (spin-polarised): from 19 s (9 atoms, 108 k-points, 6 steps) to 6.5 min (54 atoms, 6 k-points, cell with vacuum, 22 steps) on 16 vCPUs (AMD EPYC), summing to 26 min.", "r²SCAN+U single point, 18 runs (spin-polarised): from 16 s (18 atoms, 60 k-points) to 14 min (72 atoms, 55 k-points, cell with vacuum) on 16 vCPUs, summing to 40 min.", "r²SCAN+U single point, 3 runs (9 atoms, spin-polarised): from 16 s to 25 s (both of those: 108 k-points) on 4 vCPUs (AMD EPYC), summing to 60 s.", "r²SCAN+U single point (144 atoms, 30 k-points, spin-polarised, cell with vacuum): 23 min on 32 vCPUs (AMD EPYC).", "r²SCAN+U single point with band energies, 3 runs (spin-polarised, cell with vacuum): from 2.1 min (54 atoms, 12 k-points, bands at 22 k-points) to 3.5 min (81 atoms, 9 k-points, bands at 17 k-points) on 16 vCPUs (AMD EPYC), summing to 7.9 min.", "r²SCAN+U single point with band energies (9 atoms, 48 k-points, bands at 1 k-point, spin-polarised): 8 s on 4 vCPUs (AMD EPYC).", "HSE06 single point with band energies (9 atoms, 48 k-points, bands at 3 k-points, spin-polarised): 42 s on 16 vCPUs (AMD EPYC).", "HSE06 single point, 3 runs (spin-polarised, cell with vacuum): from 70 min (36 atoms, 6 k-points) to 2.3 h (54 atoms, 4 k-points) on 16 vCPUs (AMD EPYC), summing to 4.8 h.", "Together these used 112 vCPU-hours.", "These runs were for 7 cuts of its faces together."]}}